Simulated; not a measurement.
{"formula": "ScSbSe3", "space_group": "P2_1/m", "property": "quasiparticle band gap", "method": {"name": "G₀W₀ from r²SCAN, without phonons or spin–orbit coupling, but for the values that name the coupling", "program": "dft", "known_error": "In our tests on 16 semiconductors with heavy atoms, none an oxide, G₀W₀ from r²SCAN missed the measured band gap by 0.2 eV on average without spin–orbit coupling, and by 0.13 with it."}, "notes": ["For the gap with spin–orbit coupling, each band edge is moved as the coupling moves it in r²SCAN.", "The DFT code gives the quasiparticle levels, and our own scripts extrapolate them in plane waves and k-points and interpolate them onto a denser mesh of k-points.", "Coordinates of k are in the reciprocal axes of the conventional cell."], "structure": {"cell": {"a": 7.007, "b": 3.888, "c": 9.657, "beta": 89.94}, "sites": [["Sc", "2e", 0.0688, 0.25, 0.326], ["Sb", "2e", 0.4195, 0.25, 0.7017], ["Se", "2e", 0.0876, 0.25, 0.8323], ["Se", "2e", 0.397, 0.25, 0.1587], ["Se", "2e", 0.7772, 0.25, 0.5095]], "relaxed_in": "r²SCAN+rVV10", "starting_structure": "a calculated one from the Alexandria database"}, "values": {"band_gap_eV": 1.45, "gap_type": "indirect", "valence_top_at": "zone-boundary point k = (0.5, 0, 0)", "conduction_bottom_at": "zone-boundary point k = (0, 0, 0.5)", "least_direct_gap_eV": 1.79, "least_direct_gap_at": "zone-boundary point k = (0.5, 0, 0)", "numerical_error_eV": 0.07, "quasiparticle_weight_at_valence_top": 0.77, "quasiparticle_weight_at_conduction_bottom": 0.75, "gap_between_the_same_states_in_r²SCAN_eV": 0.81, "gap_between_the_same_states_with_bare_exchange_eV": 6.1, "band_gap_with_spin_orbit_eV": 1.41, "least_direct_gap_with_spin_orbit_eV": 1.77}, "ground_state": {"method": "r²SCAN+rVV10", "program": "dft", "energy_above_hull_meV_per_atom": 27, "band_gap_eV": 0.79, "band_gap_with_spin_orbit_eV": 0.75, "magnetic_order": "none"}, "notes_on_the_results": {"notes": ["G₀W₀ starts from r²SCAN without rVV10, whose gap on this structure is 0.80 eV.", "On 30 k-points, with the screening and the empty bands cut off at 100 eV, G₀W₀'s gap is an unconverged 1.36 eV. Extrapolating the mesh, from 8 and 30 points, changes that by −0.02 eV. Extrapolating the basis, by runs with harder PAW files and cutoffs of up to 260 eV on a coarser mesh, and by a remainder that is fitted to higher cutoffs in small cells, changes it by +0.12 eV. An edge lies between the mesh's points, where the correction is interpolated. The numerical error is about ±0.07 eV, mostly from the basis."]}, "run_times": {"this_property": ["G₀W₀@r²SCAN quasiparticle energies with their ground state, 4 runs (10 atoms): from 9 s (2 k-points, 671 bands, 100 eV screening cutoff) to 38 s (2 k-points, 1,346 bands, 165 eV screening cutoff) on 4 vCPUs (AMD EPYC), summing to 79 s.", "G₀W₀@r²SCAN quasiparticle energies with their ground state, 2 runs (10 atoms): 22 s (30 k-points, 671 bands, 100 eV screening cutoff) and 41 s (2 k-points, 2,585 bands, 260 eV screening cutoff) on 16 vCPUs (AMD EPYC).", "r²SCAN+rVV10 single point with band energies, 2 runs (10 atoms, 96 k-points): 13 s (bands at 8 k-points) and 15 s (bands at 1 k-point) on 4 vCPUs (AMD EPYC).", "r²SCAN single point, 2 runs (10 atoms): 7 s (36 k-points) and 13 s (144 k-points) on 4 vCPUs (AMD EPYC).", "r²SCAN single point with band energies (10 atoms, 96 k-points, bands at 139 k-points): 12 s on 16 vCPUs (AMD EPYC).", "r²SCAN single point with band energies (10 atoms, 96 k-points, bands at 40 k-points): 18 s on 4 vCPUs (AMD EPYC).", "r²SCAN+SOC single point with band energies (10 atoms, 60 k-points, with a search for the band edges over many further k-points): 18 s on 16 vCPUs (AMD EPYC).", "Together these used 34 vCPU-minutes."]}}